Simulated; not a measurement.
{"material": "amorphous Al₀.₆Zr₀.₄O₁.₄₆N₀.₁₆ on InAs", "family": "amorphous insulators on silicon, germanium and other cubic channels", "design": {"channel": "InAs", "host": "Al", "guest": "Zr", "share": 0.4, "nitrogen": 0.1}, "what": "one cell of amorphous Al₀.₆Zr₀.₄O₁.₄₆N₀.₁₆", "formula": "Al27Zr18N7O66", "method": "Quenched from the melt with the learned potential PET-MAD, which also gave the vibrations, and relaxed with its cell in r²SCAN (our DFT code). The gap with vibrations is from one snapshot, so its difference from the gap at rest is noisy. A gap is at Γ. It passes over one filled level for every 20 anions, and up to as many empty ones that are spread over fewer than ten atoms. The optical permittivity is from r²SCAN in VASP.", "check_against_measurements": {"summary": "This method failed its check, against internal photoemission from one group on 12 channels and photoemission from seven groups on silicon. Between channels, a change in the insulator's conduction edge over the channel's valence edge was 0.68 eV off (root mean square), where 0.5 was allowed and predicting no change gives 0.70. A change of insulator was 0.69 eV off for electrons, against 0.64, and 0.87 for holes, against 0.92. Without silica, both were about twice as far off as predicting no change. Against internal photoemission, the conduction edges of insulators other than silica lay 0.5 eV too low on silicon, on average, and 0.5 eV too high on germanium. Barriers for holes were 0.7 eV too high on average, and Al₂O₃'s and HfO₂'s on silicon 0.9 to 2.3 eV too high. Nine of the alloy channels weren't compared, SiGe among them. The channel's gap, which the barrier for electrons subtracts, is unchecked, as are the density, the permittivity and the bonds.", "properties": {}}, "caveats": ["By our own rule, a cell is partly crystallised if its cations' strongest Bragg peak is over half a perfect crystal's. Glassy ones have 0.15 to 0.4 of it, and some lie between.", "The hybrid's gaps of these glasses can miss those of real films by about 2 eV either way. Silica's is 9.9 eV against a measured 8.9 (Afanas'ev and Stesmans, 2000)."], "quench_ps": 14.1, "partly_crystallised": false, "density_g_cm3": 4.107, "optical_permittivity_zz": 3.813, "gap_ev": {"r2scan": 3.998, "hse06": 4.984, "dielectric_dependent_pbe0": 5.856, "dielectric_dependent_pbe0_with_vibrations": 5.92}, "cations": {"Al": {"anions_around": 4.407, "median_bond_angstrom": 1.8}, "Zr": {"anions_around": 6.667, "median_bond_angstrom": 2.185}}, "largest_force_left_ev_angstrom": 0.04, "structure_from_learned_potential": {"lattice_angstrom": [[11.296, 0.0, 0.0], [0.0, 11.296, 0.0], [0.0, 0.0, 11.296]], "sites_fractional": [["Al", 0.8797, 0.3004, 0.1264], ["O", 0.6913, 0.9604, 0.1567], ["Al", 0.0379, 0.5334, 0.0926], ["O", 0.4528, 0.4601, 0.5483], ["O", 0.0205, 0.7917, 0.9379], ["O", 0.8956, 0.4206, 0.7408], ["O", 0.2683, 0.2175, 0.1714], ["Al", 0.1164, 0.2625, 0.5297], ["O", 0.7909, 0.6471, 0.637], ["Al", 0.6769, 0.8484, 0.2668], ["N", 0.4155, 0.5098, 0.1309], ["O", 0.97, 0.18, 0.7599], ["O", 0.5311, 0.4171, 0.3155], ["N", 0.6157, 0.5158, 0.6997], ["Zr", 0.4839, 0.6856, 0.0893], ["O", 0.1725, 0.9445, 0.0429], ["O", 0.3101, 0.2052, 0.7694], ["O", 0.4416, 0.6097, 0.9334], ["O", 0.9895, 0.0323, 0.3707], ["O", 0.8087, 0.796, 0.035], ["O", 0.9811, 0.0481, 0.0053], ["O", 0.404, 0.0489, 0.0274], ["O", 0.0084, 0.2184, 0.1801], ["O", 0.7791, 0.7328, 0.3041], ["O", 0.3395, 0.7969, 0.1225], ["Al", 0.667, 0.6665, 0.7467], ["Zr", 0.3064, 0.4788, 0.9714], ["O", 0.1529, 0.9972, 0.7992], ["Al", 0.9585, 0.7647, 0.0841], ["Al", 0.0663, 0.6627, 0.8638], ["Zr", 0.8525, 0.126, 0.9068], ["O", 0.2189, 0.9127, 0.4961], ["Zr", 0.6176, 0.1576, 0.6646], ["O", 0.8437, 0.5391, 0.4245], ["O", 0.6551, 0.5891, 0.1206], ["O", 0.5403, 0.1746, 0.5084], ["Al", 0.7041, 0.9037, 0.0122], ["Zr", 0.616, 0.2659, 0.381], ["O", 0.1644, 0.7251, 0.3693], ["O", 0.9282, 0.9654, 0.8029], ["O", 0.7463, 0.3778, 0.2022], ["Al", 0.1437, 0.045, 0.4344], ["Al", 0.3243, 0.919, 0.0139], ["O", 0.5191, 0.7414, 0.7312], ["Zr", 0.8715, 0.8196, 0.6856], ["O", 0.0158, 0.6858, 0.7177], ["N", 0.339, 0.4766, 0.7739], ["O", 0.2146, 0.6357, 0.9001], ["Zr", 0.111, 0.7639, 0.5356], ["O", 0.7914, 0.1718, 0.0827], ["Al", 0.6169, 0.9016, 0.5196], ["O", 0.7397, 0.5944, 0.8759], ["O", 0.8857, 0.6155, 0.1046], ["Al", 0.0632, 0.9439, 0.9176], ["Al", 0.3461, 0.8574, 0.5676], ["Al", 0.8824, 0.2606, 0.6578], ["Zr", 0.7129, 0.4162, 0.8171], ["Al", 0.7888, 0.7037, 0.4663], ["Al", 0.6848, 0.1174, 0.1815], ["N", 0.5481, 0.2101, 0.1872], ["O", 0.71, 0.0165, 0.9101], ["Zr", 0.5416, 0.9095, 0.8114], ["Al", 0.0325, 0.0417, 0.6985], ["Al", 0.2431, 0.348, 0.741], ["O", 0.7177, 0.815, 0.7849], ["O", 0.8038, 0.1402, 0.5747], ["O", 0.6076, 0.9813, 0.65], ["O", 0.6553, 0.9558, 0.3779], ["O", 0.9983, 0.8733, 0.1878], ["O", 0.7497, 0.1511, 0.3254], ["O", 0.546, 0.7642, 0.2547], ["N", 0.7726, 0.8588, 0.5318], ["O", 0.1426, 0.3665, 0.8529], ["O", 0.9648, 0.4363, 0.1984], ["O", 0.4798, 0.8314, 0.4878], ["O", 0.9028, 0.317, 0.9655], ["O", 0.6431, 0.3794, 0.9672], ["O", 0.7544, 0.2413, 0.7646], ["Al", 0.3926, 0.4876, 0.2891], ["O", 0.1909, 0.9843, 0.2804], ["Zr", 0.9403, 0.5332, 0.5824], ["Zr", 0.18, 0.8051, 0.2207], ["Zr", 0.8299, 0.023, 0.445], ["O", 0.629, 0.6363, 0.4596], ["O", 0.1711, 0.4457, 0.0915], ["Zr", 0.8078, 0.5406, 0.2525], ["Zr", 0.0556, 0.0438, 0.1784], ["O", 0.1454, 0.211, 0.3845], ["O", 0.5778, 0.8158, 0.986], ["O", 0.5214, 0.0945, 0.8137], ["O", 0.388, 0.6149, 0.3799], ["O", 0.9758, 0.3344, 0.5512], ["O", 0.258, 0.4345, 0.3485], ["O", 0.1063, 0.5593, 0.538], ["O", 0.5308, 0.3045, 0.7552], ["O", 0.6892, 0.3708, 0.5028], ["Al", 0.5064, 0.7088, 0.3942], ["Al", 0.4051, 0.1782, 0.1084], ["O", 0.3734, 0.9653, 0.6749], ["O", 0.0006, 0.9195, 0.5959], ["Zr", 0.5686, 0.3897, 0.1222], ["N", 0.1421, 0.1153, 0.5931], ["Al", 0.4406, 0.2175, 0.8563], ["O", 0.2206, 0.3626, 0.5885], ["Al", 0.2593, 0.0685, 0.7037], ["Al", 0.4746, 0.4403, 0.7034], ["Zr", 0.2812, 0.5309, 0.5191], ["Al", 0.7569, 0.649, 0.016], ["N", 0.2841, 0.7075, 0.6124], ["O", 0.3693, 0.849, 0.8796], ["O", 0.0908, 0.6765, 0.1296], ["O", 0.0024, 0.5385, 0.9344], ["Al", 0.9943, 0.3956, 0.8684], ["Zr", 0.352, 0.6859, 0.7888], ["O", 0.4116, 0.2979, 0.9896], ["Zr", 0.1541, 0.322, 0.2393], ["Al", 0.6092, 0.4996, 0.5345], ["O", 0.9454, 0.7127, 0.5038]]}, "structure_after_r2scan": {"lattice_angstrom": [[11.361, 0.159, -0.261], [0.159, 11.118, 0.087], [-0.261, 0.087, 11.292]], "sites_fractional": [["Al", 0.8868, 0.3015, 0.1226], ["O", 0.6932, 0.9684, 0.1562], ["Al", 0.0397, 0.5281, 0.0898], ["O", 0.4437, 0.4738, 0.543], ["O", 0.0353, 0.7934, 0.9493], ["O", 0.8913, 0.4208, 0.7353], ["O", 0.2856, 0.2145, 0.1799], ["Al", 0.1124, 0.2611, 0.5256], ["O", 0.7938, 0.6441, 0.6408], ["Al", 0.6688, 0.8574, 0.2657], ["N", 0.4175, 0.5116, 0.1298], ["O", 0.9652, 0.1826, 0.7588], ["O", 0.5415, 0.4258, 0.3246], ["N", 0.6137, 0.5137, 0.6984], ["Zr", 0.4777, 0.6919, 0.0801], ["O", 0.1774, 0.9641, 0.0401], ["O", 0.3005, 0.2021, 0.7684], ["O", 0.453, 0.5954, 0.9312], ["O", 0.9897, 0.0286, 0.3649], ["O", 0.827, 0.8111, 0.0312], ["O", 0.9741, 0.04, 0.0081], ["O", 0.4183, 0.0373, 0.049], ["O", 0.02, 0.2155, 0.1691], ["O", 0.7742, 0.7391, 0.3017], ["O", 0.3303, 0.7901, 0.134], ["Al", 0.6663, 0.6655, 0.7423], ["Zr", 0.309, 0.4705, 0.9698], ["O", 0.148, 0.9901, 0.7969], ["Al", 0.9687, 0.7619, 0.0872], ["Al", 0.0733, 0.6681, 0.8678], ["Zr", 0.8509, 0.1268, 0.9026], ["O", 0.2074, 0.9023, 0.5015], ["Zr", 0.6105, 0.1616, 0.6632], ["O", 0.8343, 0.537, 0.42], ["O", 0.6579, 0.5918, 0.1201], ["O", 0.5387, 0.1734, 0.4999], ["Al", 0.7142, 0.9133, 0.0161], ["Zr", 0.6239, 0.2635, 0.3828], ["O", 0.1623, 0.6893, 0.3943], ["O", 0.9257, 0.9668, 0.802], ["O", 0.7557, 0.3797, 0.1957], ["Al", 0.1389, 0.041, 0.4352], ["Al", 0.3255, 0.919, 0.0299], ["O", 0.5165, 0.7412, 0.7334], ["Zr", 0.8642, 0.823, 0.687], ["O", 0.0251, 0.7143, 0.7243], ["N", 0.3397, 0.4741, 0.7755], ["O", 0.2217, 0.6359, 0.9036], ["Zr", 0.1012, 0.7598, 0.5534], ["O", 0.7963, 0.1747, 0.0789], ["Al", 0.6084, 0.9132, 0.5134], ["O", 0.7388, 0.5977, 0.8801], ["O", 0.886, 0.6201, 0.0997], ["Al", 0.0641, 0.9464, 0.9191], ["Al", 0.3439, 0.85, 0.5704], ["Al", 0.8713, 0.2633, 0.6522], ["Zr", 0.7177, 0.4216, 0.8249], ["Al", 0.7815, 0.7038, 0.4626], ["Al", 0.6952, 0.1266, 0.1806], ["N", 0.5583, 0.2203, 0.1883], ["O", 0.7088, 0.0194, 0.905], ["Zr", 0.5447, 0.9082, 0.8104], ["Al", 0.025, 0.0443, 0.696], ["Al", 0.2395, 0.352, 0.7321], ["O", 0.7151, 0.8158, 0.7806], ["O", 0.7985, 0.1372, 0.5731], ["O", 0.5969, 0.9825, 0.6486], ["O", 0.6485, 0.9675, 0.3741], ["O", 0.0157, 0.8617, 0.1967], ["O", 0.7609, 0.1552, 0.3251], ["O", 0.5418, 0.7725, 0.2491], ["N", 0.7623, 0.858, 0.5302], ["O", 0.1405, 0.3712, 0.8405], ["O", 0.9703, 0.4339, 0.1957], ["O", 0.4717, 0.8393, 0.483], ["O", 0.9001, 0.325, 0.9596], ["O", 0.6342, 0.3729, 0.9612], ["O", 0.7491, 0.2436, 0.7617], ["Al", 0.3981, 0.4909, 0.2884], ["O", 0.1977, 0.9707, 0.2877], ["Zr", 0.9327, 0.5257, 0.5767], ["Zr", 0.1862, 0.7837, 0.2475], ["Zr", 0.8361, 0.0171, 0.4484], ["O", 0.624, 0.6406, 0.4605], ["O", 0.1721, 0.4353, 0.0836], ["Zr", 0.8111, 0.5452, 0.2429], ["Zr", 0.0641, 0.0369, 0.1772], ["O", 0.1448, 0.2075, 0.3831], ["O", 0.6111, 0.7953, 0.9924], ["O", 0.5149, 0.0918, 0.8144], ["O", 0.3813, 0.629, 0.3634], ["O", 0.9695, 0.3317, 0.5473], ["O", 0.2636, 0.4367, 0.3401], ["O", 0.1012, 0.5568, 0.5688], ["O", 0.5161, 0.2994, 0.7419], ["O", 0.6899, 0.364, 0.5188], ["Al", 0.5015, 0.7171, 0.3874], ["Al", 0.4163, 0.1773, 0.1113], ["O", 0.3654, 0.9518, 0.6862], ["O", 0.9779, 0.9315, 0.5879], ["Zr", 0.5778, 0.3987, 0.1196], ["N", 0.1357, 0.1112, 0.5924], ["Al", 0.4355, 0.2192, 0.8494], ["O", 0.2199, 0.3615, 0.5772], ["Al", 0.2525, 0.063, 0.7073], ["Al", 0.4704, 0.4448, 0.6978], ["Zr", 0.2668, 0.5397, 0.5029], ["Al", 0.744, 0.6749, 0.0133], ["N", 0.2856, 0.7014, 0.6159], ["O", 0.3894, 0.8355, 0.9107], ["O", 0.0984, 0.6637, 0.142], ["O", 0.0054, 0.5426, 0.9299], ["Al", 0.9948, 0.3979, 0.8632], ["Zr", 0.3551, 0.6803, 0.7928], ["O", 0.4072, 0.2915, 0.9851], ["Zr", 0.1645, 0.3169, 0.2348], ["Al", 0.6027, 0.4981, 0.5302], ["O", 0.9396, 0.7104, 0.5028]]}, "run_times": ["r²SCAN and HSE06 on the channel's crystal in our DFT code (8 atoms): 52 s on 16 vCPUs (AMD EPYC).", "melt, quench and vibrations of the glass with PET-MAD, 6 runs (118 atoms): 1,166 to 4,016 s each on 4 vCPUs (AMD EPYC, Intel Xeon).", "r²SCAN relaxation of the glass in our DFT code, 6 runs (118 atoms): 136 to 766 s each on 16 vCPUs (AMD EPYC, Intel Xeon).", "levels of the glass in our DFT code, once with HSE06 and twice with dielectric-dependent PBE0, 6 runs (118 atoms): 195 to 764 s each on 16 vCPUs (AMD EPYC, Intel Xeon).", "melt and quench of the insulator on the channel with PET-MAD, 10 runs (270 atoms): 1,027 to 1,771 s each on 16 vCPUs (AMD EPYC).", "r²SCAN relaxation of the stack in our DFT code, 10 runs (270 atoms): 375 to 849 s each on 16 vCPUs (AMD EPYC, Intel Xeon)."]}